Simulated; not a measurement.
{"formula": "K(NH3)2NH2", "space_group": "C222_1", "property": "piezoelectric response", "method": {"name": "r²SCAN+rVV10, from the Berry phases and stresses of strained cells, the Born charges and the vibrations at Γ, at 0 K, with the response to a field in r²SCAN", "program": "dft", "known_error": "In our tests of r²SCAN on three crystals like wurtzite, d₃₃ was 2 to 20% from the measured one, and a soft crystal's coefficients, or those whose electrons' and atoms' parts largely cancel, can be much further off."}, "notes": ["The H nuclei's zero-point motion is left out, and can change the response greatly where a hydrogen bond is short or a group of atoms turns easily.", "The coefficients are the independent ones of one domain, in Voigt's notation, with x along a and y in the plane of a and b. e is for a held strain, and d for a free crystal. Both change sign in the inverted crystal.", "The remaining notes are on the crystal's structure and ground state.", "The gap in r²SCAN+rVV10 is typically 20 to 30% too narrow, by our tests."], "caution": "Some of these results are doubtful; see the notes after them.", "structure": {"cell": {"a": 6.699, "b": 9.759, "c": 6.514}, "sites": [["K", "4b", 0, 0.0619, 0.25], ["N", "4a", 0.6783, 0, 0], ["N", "8c", 0.2307, 0.1799, 0.912], ["H", "8c", 0.0818, 0.4968, 0.8783], ["H", "8c", 0.1314, 0.3426, 0.4695], ["H", "8c", 0.2072, 0.2829, 0.9378], ["H", "8c", 0.2438, 0.1649, 0.7574]], "relaxed_in": "r²SCAN+rVV10", "starting_structure": "a calculated one from the Materials Project"}, "values": {"largest_longitudinal_e_C_per_m2": 0.04, "largest_longitudinal_d_pC_per_N": 2.1, "largest_shear_d_pC_per_N": 8.3, "size_of_hydrostatic_d_pC_per_N": 0.0, "largest_longitudinal_g_mV_m_per_N": 42.1, "largest_thickness_coupling_k2_percent": 0.1, "largest_shear_thickness_coupling_k2_percent": 0.6, "largest_clamped_film_e31f_C_per_m2": 0.08, "largest_harvesting_figure_GPa": 0.14, "e_C_per_m2": {"e14": -0.01, "e25": -0.02, "e36": -0.08}, "d_pC_per_N": {"d14": -1.5, "d25": -1.3, "d36": -8.3}, "elastic_constants_GPa": {"C11": 22.0, "C12": 11.9, "C13": 11.4, "C22": 35.7, "C23": 10.1, "C33": 33.6, "C44": 9.8, "C55": 12.3, "C66": 9.6}}, "ground_state": {"method": "r²SCAN+rVV10", "program": "dft", "energy_above_hull_meV_per_atom": 0, "magnetic_order": "none"}, "notes_on_the_results": {"notes": ["The longitudinal e is largest in size along (x, y, z) = (0.58, 0.58, 0.58), at −0.04 C/m². Of that, −0.02 comes from the electrons with the atoms held, and −0.02 from the atoms' shifts.", "A plate's most nearly longitudinal thickness vibration has a coupling k² of up to 0.1%, with the plate's normal along (x, y, z) = (0.64, 0.53, 0.56). Along it, the static permittivity with the cell held is 5.7, and the stiffness against stretching is 31 GPa. A shear thickness vibration's k² is up to 0.6%, with the normal along (x, y, z) = (0.74, 0.00, 0.68). Its motion is along (x, y, z) = (0.00, 1.00, 0.00), with an e of 0.05 C/m² in size and a stiffness at zero field of 9.7 GPa. The static permittivity along that normal is 4.3.", "In a film that its substrate holds in the plane, the transverse coefficient e₃₁,f, which is the charge on its faces for a stretch in the plane, is up to 0.08 C/m² in size, with the film's normal along c. With that normal, e₃₁,f is −0.08 C/m² for a stretch along (x, y, z) = (0.71, 0.71, 0.00), against +0.08 for one across that. Of the −0.08, −0.02 comes from the electrons with the atoms held, and −0.06 from the atoms' shifts, to which the vibration at 207 cm⁻¹ (73% N, 16% K and 11% H, by kinetic energy) gives −0.11. The harvesting figure e₃₁,f²/ε is up to 0.14 GPa, with the normal along c, where the film's relative permittivity is 5.0.", "In size, the largest longitudinal d is 2.1 pC/N, along (x, y, z) = (0.58, 0.58, 0.58). The largest voltage coefficient g of a plate with electrodes on its faces, which is d over the free crystal's permittivity, both along its normal, is 42.1 mV m/N, along (x, y, z) = (0.65, 0.47, 0.59). The largest shear coefficient of any cut is 8.3 pC/N in size, with the field along c, and the shear in the plane normal to the field. The crystal isn't polar, so an equal pressure on all sides gives no polarisation.", "No total e here reaches 0.1 C/m², and two programs' values can differ by 0.02 C/m², so e and the figures that follow from it are rough."]}, "run_times": {"this_property": ["r²SCAN+rVV10 finite-difference Γ-point phonons with their ground state (24 atoms, 48 k-points): 95 s on 16 vCPUs (AMD EPYC).", "r²SCAN DFPT permittivity and Born charges with their ground state (24 atoms, 48 k-points, further k-points of its own for the field's response): 12 s on 16 vCPUs (AMD EPYC).", "r²SCAN+rVV10 single point with Berry-phase polarisation (24 atoms, 100 k-points): 9 s on 4 vCPUs (AMD EPYC).", "r²SCAN+rVV10 single point with Berry-phase polarisation, 6 runs (24 atoms, 100 k-points): 4 to 8 s each on 16 vCPUs (AMD EPYC), summing to 35 s.", "Together these used 38 vCPU-minutes."]}}